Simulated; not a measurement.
{"formula": "Ba4BiPO", "space_group": "I4mm", "property": "piezoelectric response", "method": {"name": "r²SCAN+rVV10, from the Berry phases and stresses of strained cells, the Born charges and the vibrations at Γ, at 0 K, with the response to a field in r²SCAN", "program": "dft", "known_error": "In our tests of r²SCAN on three crystals like wurtzite, d₃₃ was 2 to 20% from the measured one, and a soft crystal's coefficients, or those whose electrons' and atoms' parts largely cancel, can be much further off."}, "notes": ["The coefficients are the independent ones of one domain, in Voigt's notation, with x along a and y in the plane of a and b. e is for a held strain, and d for a free crystal. Both change sign in the inverted crystal.", "The remaining notes are on the crystal's structure and ground state.", "The ground state's two gaps alone don't show whether spin–orbit coupling has inverted the bands.", "Without spin–orbit coupling, the gap in r²SCAN+rVV10 of a compound of Pb, Bi or Po can be far wider than the real one, as it is in PbTe and Bi₂Te₃.", "With spin–orbit coupling a gap in r²SCAN+rVV10 is usually too narrow, unless the bands are inverted, so it needn't be nearer the real one than the gap without."], "caution": "Some of these results are doubtful; see the notes after them.", "values": {"largest_longitudinal_e_C_per_m2": 0.23, "largest_longitudinal_d_pC_per_N": 4.5, "largest_shear_d_pC_per_N": 5.2, "size_of_hydrostatic_d_pC_per_N": 1.4, "largest_longitudinal_g_mV_m_per_N": 31.1, "largest_thickness_coupling_k2_percent": 0.5, "largest_shear_thickness_coupling_k2_percent": 0.3, "largest_clamped_film_e31f_C_per_m2": 0.12, "largest_harvesting_figure_GPa": 0.1, "e_C_per_m2": {"e15": -0.05, "e31": -0.04, "e33": 0.23}, "d_pC_per_N": {"d15": -2.7, "d31": -1.6, "d33": 4.5}, "elastic_constants_GPa": {"C11": 64.1, "C12": 29.9, "C13": 22.6, "C33": 66.6, "C44": 16.8, "C66": 24.2}}, "structure": {"cell": {"a": 5.148, "c": 18.263}, "sites": [["Ba", "2a", 0, 0, 0], ["Ba", "2a", 0, 0, 0.3603], ["Ba", "4b", 0, 0.5, 0.1601], ["Bi", "2a", 0, 0, 0.8055], ["P", "2a", 0, 0, 0.536], ["O", "2a", 0, 0, 0.1389]], "relaxed_in": "r²SCAN+rVV10", "starting_structure": "a calculated one from the Open Quantum Materials Database"}, "ground_state": {"method": "r²SCAN+rVV10", "program": "dft", "energy_above_hull_meV_per_atom": 2, "magnetic_order": "none"}, "notes_on_the_results": {"notes": ["The longitudinal e is largest in size along c, at +0.23 C/m². Of that, −0.26 comes from the electrons with the atoms held, and +0.49 from the atoms' shifts, to which the vibration at 280 cm⁻¹ (94% O, by kinetic energy) gives +0.36.", "A plate's most nearly longitudinal thickness vibration has a coupling k² of up to 0.5%, with the plate's normal along c. Along it, the static permittivity with the cell held is 16.1, and the stiffness against stretching is 67 GPa. A shear thickness vibration's k² is up to 0.3%, with the normal along (x, y, z) = (0.50, 0.00, 0.87). Its motion is along (x, y, z) = (0.90, 0.00, −0.44), with an e of 0.11 C/m² in size and a stiffness at zero field of 20.0 GPa. The static permittivity along that normal is 22.3.", "In a film that its substrate holds in the plane, the transverse coefficient e₃₁,f, which is the charge on its faces for a stretch in the plane, is up to 0.12 C/m² in size, with the film's normal along c. With that normal, e₃₁,f is −0.12 C/m² for any stretch in the plane. Of the −0.12, +0.20 comes from the electrons with the atoms held, and −0.32 from the atoms' shifts, to which the vibration at 280 cm⁻¹ (94% O, by kinetic energy) gives −0.22. The harvesting figure e₃₁,f²/ε is up to 0.10 GPa, with the normal along c, where the film's relative permittivity is 16.2.", "In size, the largest longitudinal d is 4.5 pC/N, along c. The largest voltage coefficient g of a plate with electrodes on its faces, which is d over the free crystal's permittivity, both along its normal, is 31.1 mV m/N, along c. The largest shear coefficient of any cut is 5.2 pC/N in size, with the field along any direction 32° from c, and the shear in a plane that contains the field. The hydrostatic coefficient, which is the polarisation that an equal pressure on all sides gives, is 1.4 pC/N in size. For a field along the polar axis, in whichever sense gives the larger result, the least of the three principal strain coefficients is −1.6 pC/N.", "Spin–orbit coupling may invert the bands, and these values, which leave it out, could then be far off."]}, "run_times": {"this_property": ["r²SCAN+rVV10 finite-difference Γ-point phonons with their ground state, 2 runs (7 atoms): 38 s (100 k-points) and 84 s (392 k-points) on 16 vCPUs (AMD EPYC).", "r²SCAN DFPT permittivity and Born charges with their ground state (7 atoms, 100 k-points, 600-point k-mesh for the density and further k-points of its own for the field's response): 57 s on 16 vCPUs (AMD EPYC).", "r²SCAN+rVV10 single point with Berry-phase polarisation, 5 runs (7 atoms, 9×9×9 k-mesh): 11 to 25 s each on 16 vCPUs (AMD EPYC), summing to 89 s.", "Together these used 71 vCPU-minutes."]}}